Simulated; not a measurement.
{"formula": "NaP4N7", "space_group": "Pmn2_1", "property": "refractive index and optical absorption", "method": {"name": "r²SCAN by independent particles, moved to HSE06's gap, without excitons, local fields, phonons or spin–orbit coupling", "program": "dft", "known_error": "In our tests on 54 crystals with direct gaps over 1.2 eV, it missed the refractive index measured below the gap by 3% on average, while Abbe numbers were about a quarter too high, and absorption near the edge was often only half the measured."}, "notes": ["Coordinates of k are in the reciprocal axes of the conventional cell.", "The remaining notes are on the crystal's structure and ground state.", "The gap in r²SCAN is typically 20 to 30% too narrow, by our tests."], "values": {"refractive_index_at_long_wavelengths": 1.93, "electronic_permittivity": 3.71, "refractive_index_at_589_nm": 1.96, "refractive_index_at_589_nm_by_polarisation": {"along a": 1.98, "along b": 1.94, "along c": 1.95}, "birefringence_at_long_wavelengths": 0.042, "birefringence_at_589_nm": 0.045, "abbe_number": 46, "onset_of_direct_absorption_at_1_per_μm_eV": 5.89, "onset_above_band_gap_eV": 0.09, "onset_of_direct_absorption_at_10_per_μm_eV": 6.17, "direct_absorption_at_589_nm_per_μm": 0, "efficiency_of_an_ideal_solar_cell_0.5_μm_thick_by_direct_absorption_percent": 0.0}, "structure": {"cell": {"a": 12.086, "b": 4.92, "c": 4.641}, "sites": [["Na", "2a", 0, 0.1475, 0], ["P", "4b", 0.1181, 0.6708, 0.4323], ["P", "4b", 0.2484, 0.8214, 0.9059], ["N", "2a", 0, 0.7571, 0.3177], ["N", "4b", 0.1336, 0.7476, 0.765], ["N", "4b", 0.1453, 0.3606, 0.3548], ["N", "4b", 0.2163, 0.8724, 0.2614]], "relaxed_in": "r²SCAN", "starting_structure": "a calculated one from the Alexandria database"}, "ground_state": {"method": "r²SCAN", "program": "dft", "energy_above_hull_meV_per_atom": 9, "magnetic_order": "none"}, "notes_on_the_results": {"notes": ["Every transition is moved up by 0.91 eV, which makes the least direct gap 5.89 eV, as in HSE06. The band gap in HSE06 is 5.80 eV, and without phonons nothing is absorbed between the two.", "The transition across r²SCAN's least direct gap, at a point near k = (0.2, 0.02, 0.39), is weak: its Kane energy 2|p|²/m is 0.79 eV, as a mean over polarisations (2.4 along a, 0.00 along b and 0.02 along c). The first transition at that point whose mean Kane energy is 1 eV or more lies 1.08 eV higher.", "The polarisations' onsets lie close together: their spread, from where one reaches 1 per μm to where all do, is 0.05 eV.", "Up to 13 eV, the mean ε₂, smoothed by 0.1 eV, has peaks of 5.3 at 10.0 eV and 4.7 at 12.2 eV.", "The onsets share the error of HSE06's gap. In our tests on crystals other than halides to which it gave 4 to 6 eV, HSE06 missed 14 measured band gaps by 0.4 eV on average, nearly always too narrow, and 28 edges of absorption by as much, either way.", "The remaining notes are on the crystal's structure and ground state.", "The crystal lies 9 meV per atom above another structure of this formula, one from the Materials Project in space group C2/c."]}, "run_times": {"this_property": ["HSE06 single point with band energies (24 atoms, 18 k-points, bands at 13 k-points): 34 s on 16 vCPUs (Intel Xeon).", "r²SCAN single point with independent-particle optics (24 atoms, 60 k-points, 30-point k-mesh for the optics, 128 bands, k·p interpolation between the k-points): 78 s on 4 vCPUs (Intel Xeon).", "r²SCAN single point with independent-particle optics (24 atoms, 60 k-points, 1 k-point for the optics, 42 empty bands): 56 s on 4 vCPUs (Intel Xeon).", "Together these used 18 vCPU-minutes."]}}